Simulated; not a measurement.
{"formula": "TlLaCdSe3", "space_group": "Cmcm", "property": "relaxed structure and formation energy", "method": {"name": "r²SCAN+rVV10", "program": "our DFT code"}, "notes": ["A learned potential took the relaxation's first steps, and DFT finished it. No distortion of lower symmetry was looked for, except any that an order of spins or orbitals brings, so the crystal may be unstable against one.", "The values with spin–orbit coupling rest on a further run, with no atom moved. All the others leave it out. In our tests on six compounds, our DFT code and VASP differed by 0.01 eV per atom on average in the coupling's effect on the formation energy.", "The hull is built from a list of measured and predicted phases of these elements, in the same method. Most of those were relaxed by a learned potential and then loosely by DFT, which in a few left the potential's cell as it was.", "Without spin–orbit coupling, which lowers free atoms of Tl, Pb, Bi and Po, the cohesive energy is too high.", "A label such as Se1 counts that element's sites, in the structure's order.", "Our list of phases has no other structure of this formula, so none was compared.", "The gap in r²SCAN+rVV10 is typically 20 to 30% too narrow, by our tests.", "With spin–orbit coupling a gap in r²SCAN+rVV10 is usually too narrow, so it needn't be nearer the real one than the gap without."], "values": {"formation_energy_eV_per_atom": -1.296, "energy_above_hull_meV_per_atom": 43, "cohesive_energy_eV_per_atom": 3.97, "band_gap_eV": 2.06, "gap_is_direct": true, "least_direct_gap_eV": 2.06, "density_g_per_cm3": 6.45, "volume_Å3_per_atom": 29.71, "magnetic_order": "none", "formation_energy_with_spin_orbit_eV_per_atom": -1.269, "band_gap_with_spin_orbit_eV": 1.96, "least_direct_gap_with_spin_orbit_eV": 1.96, "dimensions_of_bonding": 3, "is_polar": false, "nearest_neighbours_Å": {"Cd–Se": 2.6, "La–Se": 3.01, "Tl–Se": 3.31}, "neighbours": {"Tl": "8 Se (2 at 3.31, 4 at 3.48 and 2 at 3.90 Å) and 2 Cd at 3.70 Å [1 more Se at 4.57 Å]", "La": "6 Se (4 at 3.01 and 2 at 3.06 Å) [LaSe₆ octahedron, angles 87 to 93°]", "Cd": "4 Se (2 at 2.60 and 2 at 2.71 Å), 4 La at 3.66 Å and 2 Tl at 3.70 Å [CdSe₄ tetrahedron, angles 108 to 115°]", "Se1": "2 Cd at 2.71 Å (108° apart), 2 La at 3.06 Å and 2 Tl at 3.31 Å", "Se2": "1 Cd at 2.60 Å, 2 La at 3.01 Å and 3 Tl (2 at 3.48 and 1 at 3.90 Å)"}, "lowest_mixture_of_other_formulas": [{"formula": "TlLaSe2", "space_group": "R-3m", "share_of_atoms": 0.667, "formation_energy_eV_per_atom": -1.645, "structure_is_by_analogy": true}, {"formula": "CdSe", "space_group": "P6_3mc", "share_of_atoms": 0.333, "formation_energy_eV_per_atom": -0.726, "structure_is_from": "the Materials Project"}], "energy_above_that_mixture_meV_per_atom": 43}, "structure": {"cell": {"a": 4.387, "b": 14.115, "c": 11.514}, "sites": [["Tl", "4c", 0, 0.2497, 0.25], ["La", "4a", 0, 0, 0], ["Cd", "4c", 0, 0.5384, 0.25], ["Se", "4c", 0, 0.9256, 0.25], ["Se", "8f", 0, 0.3618, 0.5597]], "relaxed_in": "r²SCAN+rVV10", "before_relaxation": {"source": "a calculated one from the Open Quantum Materials Database", "space_group": "Cmcm", "cell": {"a": 4.415, "b": 14.545, "c": 11.609}, "sites": [["Tl", "4c", 0, 0.2496, 0.25], ["La", "4a", 0, 0, 0], ["Cd", "4c", 0, 0.538, 0.25], ["Se", "4c", 0, 0.9266, 0.25], ["Se", "8f", 0, 0.3652, 0.5588]]}}, "notes_on_the_results": {"notes": ["Through its 8 Se, Tl shares faces with 2 Tl, edges with 4 Tl, 6 La and 3 Cd, and corners with 4 La and 4 Cd. Through its 6 Se, La shares edges with 6 Tl, 2 La and 4 Cd, and corners with 4 Tl and 2 La (La–Se–La 140°). Through its 4 Se, Cd shares edges with 3 Tl and 4 La, and corners with 4 Tl and 2 Cd (Cd–Se–Cd 108°).", "The formation energy is relative to hcp Tl, double hcp La, hcp Cd and trigonal Se.", "No moments survive from a start with parallel spins.", "The band gap is direct, at a point near k = (0, 0.54, 0). Here k is in the reciprocal axes of the conventional cell."], "on_the_method": {"known_error": "On compounds with a large volume per atom in our tests, it missed measured formation enthalpies by 0.06 eV per atom and volumes by 1.7% on average. Its competing phases and elements may have used any of our builds. Put on one zero, their energies agreed within 0.13 meV per atom in nine of ten, but about one magnetic run in fifty ended in another state."}}, "run_times": {"relaxation_and_ground_state": ["The learned potential PET-MAD, first guess at the structure, which DFT may not use (12 atoms): 13 s on 4 vCPUs (AMD EPYC).", "Our DFT code, r²SCAN+rVV10 single point, 2 runs (12 atoms, 24 k-points): 10 s and 26 s (spin-polarised) on 4 vCPUs (Intel Xeon).", "Our DFT code, r²SCAN+rVV10 relaxation (12 atoms, 24 k-points, 8 steps): 34 s on 4 vCPUs (Intel Xeon).", "Our DFT code, r²SCAN+rVV10 relaxation (12 atoms, 108 k-points, 3 steps): 12 s on 16 vCPUs (Intel Xeon).", "Our DFT code, r²SCAN+rVV10 single point with band energies (12 atoms, 24 k-points, bands at 57 k-points): 28 s on 16 vCPUs (Intel Xeon).", "Our DFT code, r²SCAN+rVV10 single point with band energies, 2 runs (12 atoms, 24 k-points): 18 s (bands at 17 k-points) and 19 s (bands at 16 k-points) on 4 vCPUs (Intel Xeon).", "Our DFT code, r²SCAN+rVV10+SOC single point with band energies, 2 runs (12 atoms, 24 k-points): 15 s (bands at 11 k-points) and 27 s (with a search for the band edges over many further k-points) on 16 vCPUs (Intel Xeon).", "Together these used 30 vCPU-minutes."]}}